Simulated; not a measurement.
{"formula": "Ba2OTe", "space_group": "Cmcm", "property": "lattice thermal conductivity", "of": {"temperature_K": 300}, "method": {"name": "the phonons' Boltzmann equation with three-phonon, four-phonon and isotope scattering, and wave-like tunnelling between branches, on forces from r²SCAN+rVV10", "program": "The DFT code, phono3py 4.13 and FourPhonon 1.3, with our own scripts for the force constants", "known_error": "In our test of r²SCAN near 300 K on 44 crystals that are bonded in three dimensions, it lay typically 13% above single crystals' measured values and 50% above polycrystals', and one in ten was off by a factor of 2."}, "notes": ["The crystal is taken as perfectly ordered, and any mixing of its elements on one kind of site, as in a solid solution, would usually lower the conductivity, and greatly if their masses differ widely.", "The conductivity is a mean over directions, for the perfect lattice as it is at 0 K, whether or not that survives to this temperature.", "The force constants were fitted to the forces in 140 randomly displaced supercells, with Born charges found by perturbation theory with r²SCAN.", "The strongest bonds set the cubic forces' share, which says little of a loosely held atom.", "The carriers' medians are weighted by the heat that each mode carries, and that of the free path needn't be the product of the other two. These medians follow whichever modes still carry the heat, so more scattering can raise them.", "Branches are counted from the lowest at each wavevector.", "The phonons' mesh has 1,350 wavevectors, and a listed mode's share of the heat is that of all its equivalent wavevectors together. The modes nearest Γ also stand for the longer waves that the mesh misses, so their shares, and those of the lowest frequencies, depend on the mesh. The four-phonon rates are sampled at random, so the lifetime and share of a mode that is scattered mostly that way can be far off.", "Tunnelling between branches is in the conductivity, and is left out of the shares of the heat and of the medians.", "An element's sites are numbered in the order in which the structure lists them.", "Wavevectors q are in the reciprocal axes of the conventional cell. After ≡ comes the shortest equivalent one.", "The values leave out spin–orbit coupling.", "The remaining notes are on the crystal's structure and ground state.", "The gap in r²SCAN+rVV10 is typically 20 to 30% too narrow, by our tests."], "caution": "The crystal's structure or ground state is in some doubt; see the notes after the results.", "values": {"conductivity_W_per_m_K": 1.5, "conductivity_by_axis_W_per_m_K": {"a": 1.9, "b": 1.3, "c": 1.2}, "isotopically_pure_conductivity_W_per_m_K": 1.5, "conductivity_in_100_nm_grains_W_per_m_K": 1.2, "conductivity_by_axis_within_one_100_nm_grain_W_per_m_K": {"a": 1.6, "b": 1.0, "c": 1.0}, "frequency_below_which_heat_is_carried_in_100_nm_grains_cm-1": {"50%": 57, "90%": 259}, "percent_of_heat_by_the_lowest_three_branches_in_100_nm_grains": 36, "lattice_thermal_diffusivity_mm2_per_s": 1.2, "isochoric_heat_capacity_MJ_per_m3_K": 1.19, "heat_carriers": {"median_free_path_nm": 8.6, "median_speed_km_per_s": 1.7, "median_lifetime_ps": 5.8, "percent_of_heat_capacity_that_carries_half_the_heat": 3.2}, "frequency_below_which_heat_is_carried_cm-1": {"50%": 46, "90%": 224}, "percent_of_heat_by_frequency_cm-1": {"0 to 50": 53, "50 to 100": 28, "100 to 150": 8, "150 to 200": 0, "200 to 250": 2, "250 to 300": 5, "over 300": 4}, "percent_of_heat_by_branch": {"1": 18, "2": 18, "3": 10, "4": 9, "5": 6, "6": 3, "7 to 24": 36}, "modes_that_carry_the_most_heat": [{"branch": 3, "at": "q = (0, 1/5, 0)", "equivalent_wavevectors": 2, "frequency_cm-1": 15, "speed_km_per_s": 3.4, "lifetime_ps": 70, "percent_of_heat": 2.3}, {"branch": 1, "at": "q = (1/15, 1/5, 0)", "equivalent_wavevectors": 4, "frequency_cm-1": 11, "speed_km_per_s": 1.7, "lifetime_ps": 140, "percent_of_heat": 2.2}, {"branch": 2, "at": "q = (0, 0, 1/9)", "equivalent_wavevectors": 2, "frequency_cm-1": 10, "speed_km_per_s": 1.9, "lifetime_ps": 95, "percent_of_heat": 1.2}, {"branch": 2, "at": "q = (1/15, 1/5, 0)", "equivalent_wavevectors": 4, "frequency_cm-1": 11, "speed_km_per_s": 1.8, "lifetime_ps": 67, "percent_of_heat": 1.2}, {"branch": 1, "at": "q = (1/15, 1/5, 1/9)", "equivalent_wavevectors": 8, "frequency_cm-1": 13, "speed_km_per_s": 1.6, "lifetime_ps": 45, "percent_of_heat": 1.2}, {"branch": 1, "at": "q = (1/15, 0, 0)", "equivalent_wavevectors": 2, "frequency_cm-1": 10, "speed_km_per_s": 2.0, "lifetime_ps": 84, "percent_of_heat": 1.1}, {"branch": 3, "at": "q = (0, 0, 1/9)", "equivalent_wavevectors": 2, "frequency_cm-1": 16, "speed_km_per_s": 3.1, "lifetime_ps": 35, "percent_of_heat": 1.1}, {"branch": 3, "at": "q = (1/15, 0, 0)", "equivalent_wavevectors": 2, "frequency_cm-1": 19, "speed_km_per_s": 3.7, "lifetime_ps": 23, "percent_of_heat": 1.1}], "heat_capacity_weighted_anharmonic_linewidth_percent_of_frequency": 3.6, "cubic_forces_at_classical_thermal_displacements_percent_of_harmonic": 20, "four_phonon_percent_of_heat_carrying_phonons_scattering": 19, "tunnelling_percent_of_conductivity": 9}, "structure": {"cell": {"a": 4.503, "b": 15.529, "c": 7.578}, "sites": [["Ba", "4a", 0, 0, 0], ["Ba", "4c", 0, 0.3102, 0.25], ["O", "4c", 0, 0.8896, 0.25], ["Te", "4c", 0, 0.6281, 0.25]], "relaxed_in": "r²SCAN+rVV10", "starting_structure": "a calculated one from the Open Quantum Materials Database"}, "ground_state": {"method": "r²SCAN+rVV10", "program": "dft", "energy_above_hull_meV_per_atom": 92, "magnetic_order": "none"}, "notes_on_the_results": {"notes": ["The conductivity would be 30% higher without four-phonon scattering, and 2% lower in the relaxation-time approximation.", "Our own correction for the longest sound waves, which phono3py's mesh samples poorly, gives 7% of the conductivity.", "The grains' walls are taken to scatter every phonon. The conductivity in grains includes 0.13 W/(m K) of tunnelling, which was calculated again with the walls' scattering added to the modes' widths. The values by axis within one grain include tunnelling.", "Tunnelling isn't calculated again for the mean values without four-phonon scattering and with one isotope of each element, but is held at 0.13 W/(m K).", "By the fitted force constants, the lowest optical mode at Γ is 25 cm⁻¹, with 78% of its kinetic energy on Ba (50% on Ba2 and 29% on Ba1) and 22% on Te; and the lowest mode of the waves that double the cell, at the zone-boundary point q = (1, 0, 0) ≡ (0, 1, 0), is 17 cm⁻¹, moving the atoms mostly along c, with 50% of its kinetic energy on Ba (47% on Ba1) and 46% on Te. Under 40 cm⁻¹ the fit can be off by tens of cm⁻¹, and can hide a weak instability. A mode can be low because its atoms are heavy, so these shares needn't show which atom is held most loosely.", "A separate calculation of its harmonic spectrum, by frozen waves, found no imaginary mode at its own wavevectors.", "The remaining notes are on the crystal's structure and ground state.", "The crystal's relaxation began in space group Cmc2_1 with 8 atoms in the primitive cell, and ended within 0.03 Å of the higher symmetry of space group Cmcm.", "The crystal lies 92 meV per atom above another structure of this formula, a measured one (COD 1562112) in space group P4/nmm."]}, "run_times": {"this_property": ["Drawing of randomly displaced supercells: 1 s on 4 vCPUs (Intel Xeon).", "r²SCAN+rVV10 single point, 36 runs: from 24 s (24 atoms, 2×2×2 k-mesh) to 32 s (24 atoms, 8 k-points) on 4 vCPUs (Intel Xeon), summing to 17 min.", "r²SCAN+rVV10 single point, 108 runs: from 6 s (40 atoms, 4 k-points) to 35 s (40 atoms, 2×2×2 k-mesh) on 16 vCPUs, summing to 24 min.", "r²SCAN DFPT permittivity and Born charges with their ground state (8 atoms, 72 k-points, further k-points of its own for the field's response): 48 s on 16 vCPUs (Intel Xeon).", "phono3py and FourPhonon, phonon Boltzmann transport with three-phonon scattering and randomly sampled four-phonon processes, after a fit of force constants to given forces (8 atoms, 1,350 three-phonon q-points): 2.7 min on 16 vCPUs (Intel Xeon).", "Together these used 8.3 vCPU-hours."]}}